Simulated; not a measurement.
{"formula": "ZrRuAl3", "space_group": "Pm-3m", "property": "relaxed structure and formation energy", "method": {"name": "r²SCAN", "program": "dft", "known_error": "On alloys and other crystals with few anions or none in our tests, it missed measured formation enthalpies by 0.05 eV per atom and volumes by 1.5% on average. Its competing phases and elements may have used any of our builds. Put on one zero, their energies agreed within 0.13 meV per atom in nine of ten, but about one magnetic run in fifty ended in another state."}, "notes": ["A learned potential took the relaxation's first steps, and DFT finished it. No distortion of lower symmetry was looked for, except any that an order of spins or orbitals brings, so the crystal may be unstable against one.", "The hull is built from a list of measured and predicted phases of these elements, in the same method. Most of those were relaxed by a learned potential and then loosely by DFT, which in a few left the potential's cell as it was.", "In our tests the cohesive energies of 22 transition metals missed by 0.4 eV per atom on average, and a compound carries its elements' errors in proportion.", "The states at the Fermi level are averaged over about 0.1 eV.", "A label such as Al1 counts that element's sites, in the structure's order.", "The formation energy is relative to ω-Zr (lower in r²SCAN than its usual form), hcp Ru and fcc Al.", "Our list of phases has no other structure of this formula, so none was compared."], "structure": {"cell": {"a": 6.255}, "sites": [["Zr", "3c", 0, 0.5, 0.5], ["Ru", "3d", 0.5, 0, 0], ["Al", "1b", 0.5, 0.5, 0.5], ["Al", "8g", 0.2124, 0.2124, 0.2124]], "relaxed_in": "r²SCAN", "before_relaxation": {"source": "a calculated one from the Alexandria database", "space_group": "Pm-3m", "cell": {"a": 6.286}, "sites": [["Zr", "3c", 0, 0.5, 0.5], ["Ru", "3d", 0.5, 0, 0], ["Al", "1b", 0.5, 0.5, 0.5], ["Al", "8g", 0.2129, 0.2129, 0.2129]]}}, "values": {"formation_energy_eV_per_atom": -0.632, "energy_above_hull_meV_per_atom": 73, "cohesive_energy_eV_per_atom": 5.18, "band_gap_eV": 0.0, "states_at_fermi_level_per_eV_per_atom": 0.39, "unenhanced_sommerfeld_coefficient_mJ_per_K2_per_mol_of_atoms": 0.92, "density_g_per_cm3": 5.56, "volume_Å3_per_atom": 16.32, "magnetic_order": "none", "dimensions_of_bonding": 3, "is_polar": false, "nearest_neighbours_Å": {"Ru–Al": 2.6, "Al–Al": 2.66, "Zr–Al": 2.87}, "neighbours": {"Zr": "10 Al (8 at 2.87 and 2 at 3.13 Å) and 4 Ru at 3.13 Å", "Ru": "8 Al at 2.60 Å and 4 Zr at 3.13 Å [cuboctahedron]", "Al1": "8 Al at 3.12 Å and 6 Zr at 3.13 Å", "Al2": "3 Ru at 2.60 Å, 4 Al (3 at 2.66 and 1 at 3.12 Å) and 3 Zr at 2.87 Å"}, "lowest_mixture_of_other_formulas": [{"formula": "RuAl2", "space_group": "Fddd", "share_of_atoms": 0.4, "formation_energy_eV_per_atom": -0.769, "structure_is_from": "the Materials Project"}, {"formula": "ZrAl2", "space_group": "P6_3/mmc", "share_of_atoms": 0.36, "formation_energy_eV_per_atom": -0.607, "structure_is_from": "the Materials Project"}, {"formula": "Zr6Ru5Al7", "space_group": "P6_3/mcm", "share_of_atoms": 0.24, "formation_energy_eV_per_atom": -0.745, "structure_is_by_analogy": true}], "energy_above_that_mixture_meV_per_atom": 73}, "notes_on_the_results": {"notes": ["No lower state came from starting with parallel or opposed spins."]}, "run_times": {"relaxation_and_ground_state": ["The learned potential PET-MAD, first guess at the structure, which DFT may not use (15 atoms): 10 s on 4 vCPUs (Intel Xeon).", "r²SCAN single point, 7 runs (15 atoms): from 8 s (128 k-points, light settings) to 24 s (128 k-points, spin-polarised, light settings) on 4 vCPUs (Intel Xeon), summing to 1.9 min.", "r²SCAN single point, 2 runs (30 atoms, spin-polarised, light settings): 13 s (64 k-points) and 17 s (4×4×4 k-mesh) on 16 vCPUs.", "r²SCAN relaxation (15 atoms, 256 k-points, 5 steps): 8 s on 16 vCPUs (Intel Xeon).", "r²SCAN single point with band energies (15 atoms, 256 k-points, bands at 44 k-points): 10 s on 16 vCPUs (Intel Xeon).", "Together these used 21 vCPU-minutes."]}}